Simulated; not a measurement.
{"formula": "FePt5Ga2", "space_group": "Cmmm", "property": "orbital make-up of the electronic states", "method": {"name": "r²SCAN, with Löwdin's projections of the states", "program": "our DFT code", "known_error": "In our tests on 61 crystals, our DFT code and VASP agreed within 0.05 eV on a centre and 1 point on a share nine times in ten, but another choice of orbitals often changes a share by 10 to 60% of itself, and typically moves a centre by 0.1 eV, or by 0.3 for an early metal's d and 0.7 for a metal's p."}, "notes": ["Our DFT code projects the states on free atoms' orbitals, made orthogonal by Löwdin's method, and our own script averages over energy, so counts and shares are approximate.", "A shell's centre is the mean energy of the middle 80% of its filled states, over all its element's atoms, and its marks are the means around their 10% and 90% points. Its count includes its share of the bonds, so a formally empty shell has one too.", "Energies are from the Fermi level, and states are counted down to −12 eV, or −17 for Ga 4s and Ga 4p. A shell may have gaps between its marks, so its centre is a mean and needn't be a level. Weight in a distant band can pull a mark far out, and the centre too.", "Densities of states are of both spins, and are converged to about 5%, except beside narrow peaks and in dips. Those at the Fermi level are averaged over about 0.1 eV, so beside a steep edge they take in its tail.", "The rest of the states lies in shells that aren't named, such as most elements' outer s, or in no orbital, as between the atoms. Most metals' empty p shells aren't projected on, so their neighbours' counts and shares take in part of that weight.", "These states are calculated without spin–orbit coupling, which would split Pt 5d.", "The remaining notes are on the crystal's structure and ground state.", "r²SCAN puts the magnetic metals Cr, Fe and Co too low in energy beside many of their compounds, so one that has been made can seem unstable, most of all where that element is among its competing phases.", "r²SCAN can give a metal moments that are too large, or that the real one lacks, and can choose the wrong order."], "structure": {"cell": {"a": 7.575, "b": 7.924, "c": 3.914}, "sites": [["Fe", "2a", 0, 0, 0], ["Pt", "2b", 0.5, 0, 0], ["Pt", "4e", 0.25, 0.25, 0], ["Pt", "4h", 0.2222, 0, 0.5], ["Ga", "4j", 0, 0.2704, 0.5]], "relaxed_in": "r²SCAN", "starting_structure": "a calculated one, made by putting other elements into a structure from the Materials Project or the Crystallography Open Database and relaxing it with the learned potential PET-OMat"}, "values": {"filled_shells": {"Fe 3d": {"electrons_per_atom": 6.4, "centre_eV": -3.82, "lower_mark_eV": -5.8, "upper_mark_eV": -1.1}, "Pt 5d": {"electrons_per_atom": 9.0, "centre_eV": -3.63, "lower_mark_eV": -6.1, "upper_mark_eV": -1.4}, "Ga 4s": {"electrons_per_atom": 1.3, "centre_eV": -7.12, "lower_mark_eV": -9.9, "upper_mark_eV": -0.9}, "Ga 4p": {"electrons_per_atom": 2.2, "centre_eV": -4.97, "lower_mark_eV": -8.0, "upper_mark_eV": -1.6}}, "states_at_the_fermi_level_per_eV_per_atom": 0.27, "mean_states_per_eV_per_atom_in_ranges_from_the_fermi_level": {"−1.5 to 0 eV": 0.62, "−0.3 to 0 eV": 0.32, "0 to 0.3 eV": 0.36, "0 to 1.5 eV": 0.49}, "shares_at_the_fermi_level_percent": {"Pt 5d": 51, "Fe 3d": 30, "Ga 4p": 8, "Ga 4s": 4, "the rest": 7}, "states_at_the_fermi_level_per_eV_per_atom_of_its_element": {"Fe 3d": 0.63, "Pt 5d": 0.22, "Ga 4s": 0.041, "Ga 4p": 0.086}}, "ground_state": {"method": "r²SCAN", "program": "our DFT code", "energy_above_hull_meV_per_atom": 17, "magnetic_order": "antiferromagnetic"}, "notes_on_the_results": {"notes": ["Within 1.5 eV of the Fermi level the density of states, per eV and atom and averaged over about 0.1 eV, is highest (1.03) at the lower end of that range. Within 1.5 eV of the Fermi level it is lowest (0.27) at the Fermi level."]}, "run_times": {"this_property": ["Our DFT code, r²SCAN single point with density of states (16 atoms, 252 k-points, 1,224-point k-mesh for the density of states, spin-polarised): 2.2 min on 16 vCPUs (AMD EPYC)."]}}